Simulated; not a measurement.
{"formula": "KCdAuS2", "space_group": "P2/c", "property": "refractive index and optical absorption", "method": {"name": "r²SCAN+rVV10 by independent particles, moved to HSE06's gap, without excitons, local fields, phonons or spin–orbit coupling", "program": "dft", "known_error": "In our tests on 54 crystals with direct gaps over 1.2 eV, it missed the refractive index measured below the gap by 3% on average, while Abbe numbers were about a quarter too high, and absorption near the edge was often only half the measured."}, "notes": ["If p, d or f levels of Au form a band edge, spin–orbit coupling mixes them, which can brighten a weak or forbidden transition, though not one that parity forbids, and can shrink the spread between polarisations.", "The onsets share the error of HSE06's gap. In our tests on 150 semiconductors to which it gave 1 to 4 eV, HSE06 missed the measured gap by 0.3 eV on average, and was up to about 1 eV too narrow in ionic ones.", "Coordinates of k are in the reciprocal axes of the conventional cell.", "The remaining notes are on the crystal's structure and ground state.", "The gap in r²SCAN+rVV10 is typically 20 to 30% too narrow, by our tests."], "caution": "Some of these results are doubtful; see the notes after them.", "structure": {"cell": {"a": 6.942, "b": 5.312, "c": 7.097, "beta": 104.9}, "sites": [["K", "2e", 0, 0.3026, 0.25], ["Cd", "2f", 0.5, 0.9847, 0.25], ["Au", "2b", 0.5, 0.5, 0], ["S", "4g", 0.2563, 0.192, 0.9467]], "relaxed_in": "r²SCAN+rVV10", "starting_structure": "a calculated one from the Alexandria database"}, "values": {"refractive_index_at_long_wavelengths": 2.27, "electronic_permittivity": 5.14, "refractive_index_at_589_nm": 2.38, "refractive_index_at_589_nm_by_polarisation": {"nearly perpendicular to the bc plane": 2.37, "at 4° from c": 2.38, "along b": 2.4}, "birefringence_at_long_wavelengths": 0.031, "birefringence_at_589_nm": 0.028, "abbe_number": 14, "onset_of_direct_absorption_at_1_per_μm_eV": 3.61, "onset_above_band_gap_eV": 0.63, "onset_of_direct_absorption_at_10_per_μm_eV": 4.01, "direct_absorption_at_589_nm_per_μm": 0, "efficiency_of_an_ideal_solar_cell_0.5_μm_thick_by_direct_absorption_percent": 0.8}, "ground_state": {"method": "r²SCAN+rVV10", "program": "dft", "energy_above_hull_meV_per_atom": 6, "magnetic_order": "none"}, "notes_on_the_results": {"notes": ["Every transition is moved up by 0.64 eV, which makes the least direct gap 3.42 eV, as in HSE06. The band gap in HSE06 is 2.98 eV, and without phonons nothing is absorbed between the two.", "The transition across r²SCAN+rVV10's least direct gap, at a point near k = (0, 0.06, 0), is forbidden or nearly so: its Kane energy 2|p|²/m is under 0.01 eV. The first transition at that point whose mean Kane energy is 1 eV or more lies 0.59 eV higher.", "Some polarisation reaches 1 per μm at 3.56 eV, and at 3.71 eV all of them do, a spread of 0.15 eV. The first polarisation lies at 6° from c and the last along b, 90° apart.", "Up to 10 eV, the mean ε₂, smoothed by 0.1 eV, has peaks of 7.8 at 5.0 eV, 7.5 at 5.9 eV and 7.4 at 6.8 eV.", "Sunlight (AM1.5G) offers 2.0 mA/cm² above the band gap of 2.98 eV, of which a film 500 nm thick on a mirror, with no reflection at its front, absorbs 0.3 by direct transitions. With only the radiative loss of a perfect absorber with that gap, a film's efficiency would be 0.8%. With so indirect a gap a real film also absorbs with a phonon's help, as silicon does, and could be far more efficient.", "Spin–orbit coupling, which is left out, narrows the least direct gap by 0.10 eV, and may move the onsets by as much."]}, "run_times": {"this_property": ["HSE06 single point with band energies (10 atoms, 50 k-points, bands at 7 k-points): 38 s on 16 vCPUs (Intel Xeon).", "r²SCAN+rVV10 single point with independent-particle optics (10 atoms, 60 k-points, 30-point k-mesh for the optics, 107 bands, k·p interpolation between the k-points): 39 s on 4 vCPUs (AMD EPYC).", "r²SCAN+rVV10 single point with independent-particle optics (10 atoms, 60 k-points, 1 k-point for the optics, 21 empty bands): 18 s on 4 vCPUs (AMD EPYC).", "Together these used 14 vCPU-minutes."]}}